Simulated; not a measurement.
{"formula": "LiTi2I6", "space_group": "P-1", "property": "electric field gradients and quadrupole couplings", "method": {"name": "r²SCAN+U+rVV10 (U = 1.4 eV on Ti)", "program": "dft", "known_error": "In our tests on 74 crystals, none a known magnet or with a U, 83 quadrupole couplings lay typically 10% from the measured ones, but small ones can be far off, and in four salts with nearly degenerate d orbitals Fe's Mössbauer splittings were mostly 1.6 to 3 times too large."}, "notes": ["The gradients are for atoms at rest. Vzz is the tensor's principal value of largest size. A coupling is the size of eQVzz/h, for the isotope's tabulated quadrupole moment Q (Stone, IAEA, INDC(NDS)-0833, 2021). A site's number counts its element's sites in the structure's order.", "Spin–orbit coupling is left out, which can move the gradients at and beside I. In our tests it moved some heavy elements' by next to nothing, and Bi's in Bi₂Se₃ by over half.", "The gradients are those of the magnetic state, whose order, uneven filling of the orbitals or slight distortion can give a site a gradient or an asymmetry that the structure's symmetry forbids. Where it makes a site's atoms differ, the largest is given. An NQR line leaves out the hyperfine field of that order, which would split it.", "The remaining notes are on the crystal's structure and ground state.", "In our tests on five chlorides and bromides, the gap in r²SCAN with a U was up to 1.5 eV too narrow.", "r²SCAN+U+rVV10 can choose the wrong magnetic order, or give one to a crystal that really has none.", "With a U, an order of the d orbitals can distort a crystal far more than it really does."], "caution": "The crystal's structure or ground state is in some doubt; see the notes after the results.", "values": {"sites": {"Li": {"Vzz_1e21_V_per_m2": 0.044, "asymmetry": 0.75, "isotope": "7Li", "quadrupole_coupling_size_MHz": 0.042, "highest_NQR_line_MHz": 0.023}, "Ti1": {"Vzz_1e21_V_per_m2": 6.68, "asymmetry": 0.1, "isotope": "49Ti", "quadrupole_coupling_size_MHz": 39.9, "highest_NQR_line_MHz": 8.55}, "Ti2": {"Vzz_1e21_V_per_m2": -3.93, "asymmetry": 0.56, "isotope": "49Ti", "quadrupole_coupling_size_MHz": 23.5, "highest_NQR_line_MHz": 4.86}, "I1": {"Vzz_1e21_V_per_m2": -12.0, "asymmetry": 0.69, "Vzz_axis": "at 78° to its shortest bond (to Ti)", "isotope": "127I", "quadrupole_coupling_size_MHz": 200, "highest_NQR_line_MHz": 55.7}, "I2": {"Vzz_1e21_V_per_m2": 9.48, "asymmetry": 0.08, "Vzz_axis": "towards a neighbouring Ti", "isotope": "127I", "quadrupole_coupling_size_MHz": 158, "highest_NQR_line_MHz": 47.3}, "I3": {"Vzz_1e21_V_per_m2": 22.4, "asymmetry": 0.17, "Vzz_axis": "towards a neighbouring Ti", "isotope": "127I", "quadrupole_coupling_size_MHz": 373, "highest_NQR_line_MHz": 111}, "I4": {"Vzz_1e21_V_per_m2": 17.7, "asymmetry": 0.78, "Vzz_axis": "at 15° to its shortest bond (to Ti)", "isotope": "127I", "quadrupole_coupling_size_MHz": 294, "highest_NQR_line_MHz": 80.6}, "I5": {"Vzz_1e21_V_per_m2": 13.0, "asymmetry": 0.44, "Vzz_axis": "towards a neighbouring Ti", "isotope": "127I", "quadrupole_coupling_size_MHz": 216, "highest_NQR_line_MHz": 62.6}, "I6": {"Vzz_1e21_V_per_m2": 16.7, "asymmetry": 0.58, "Vzz_axis": "at 12° to its shortest bond (to Ti)", "isotope": "127I", "quadrupole_coupling_size_MHz": 278, "highest_NQR_line_MHz": 78.9}}}, "structure": {"cell": {"a": 7.275, "b": 8.338, "c": 10.876, "alpha": 100.87, "beta": 96.59, "gamma": 106.92}, "sites": [["Li", "2i", 0.0018, 0.2691, 0.0009], ["Ti", "2i", 0.0007, 0.0849, 0.3226], ["Ti", "2i", 0.0021, 0.5815, 0.3268], ["I", "2i", 0.2319, 0.1974, 0.58], ["I", "2i", 0.2364, 0.7114, 0.5859], ["I", "2i", 0.2413, 0.0398, 0.905], ["I", "2i", 0.2444, 0.8847, 0.256], ["I", "2i", 0.2471, 0.5424, 0.9156], ["I", "2i", 0.2531, 0.3716, 0.2608]], "relaxed_in": "r²SCAN+U+rVV10 (U = 1.4 eV on Ti)", "starting_structure": "a calculated one from the Alexandria database"}, "ground_state": {"method": "r²SCAN+U+rVV10", "program": "dft", "energy_above_hull_meV_per_atom": 15, "magnetic_order": "antiferromagnetic", "kind_of_order_is_decided_in_this_method": false}, "notes_on_the_results": {"notes": ["By Löwdin's projections, I3's p orbital along the axis of Vzz holds 1.67 electrons, and the two across it 1.85 each on average; I4's p orbital along the axis of Vzz holds 1.72 electrons, and the two across it 1.85 each on average; I6's p orbital along the axis of Vzz holds 1.72 electrons, and the two across it 1.84 each on average. These counts move charge from anions to cations, so they compare only between sites with like neighbours, and to about 0.03 electron. In our tests an imbalance of under 0.2 electron followed the gradient poorly.", "The remaining notes are on the crystal's structure and ground state.", "The crystal's relaxation began in space group C2/m with 9 atoms in the primitive cell, and didn't keep that symmetry.", "Against the structure on which the magnetic orders were first compared, the lowest one's relaxation shifts atoms by up to 0.15 Å.", "The electrons with a U may settle in several states, and this is the lowest that a search found in this cell."]}, "run_times": {"this_property": ["r²SCAN+U+rVV10 single point with electric field gradients (36 atoms, 96 k-points, spin-polarised): 7.2 min on 32 vCPUs (Intel Xeon).", "r²SCAN+U+rVV10 single point (36 atoms, 96 k-points, spin-polarised): 8.5 min on 32 vCPUs (Intel Xeon).", "Together these used 8.4 vCPU-hours."]}}